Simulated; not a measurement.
{"formula": "LaPtP", "space_group": "I4_1md", "property": "relaxed structure and formation energy", "method": {"name": "r²SCAN", "program": "our DFT code", "known_error": "On compounds other than oxides and halides in our tests, it missed measured formation enthalpies by 0.06 eV per atom and volumes by 1.6% on average. Its competing phases and elements may have used any of our builds. Put on one zero, their energies agreed within 0.13 meV per atom in nine of ten, but about one magnetic run in fifty ended in another state."}, "notes": ["A learned potential took the relaxation's first steps, and DFT finished it. No distortion of lower symmetry was looked for, except any that an order of spins or orbitals brings, so the crystal may be unstable against one.", "The values with spin–orbit coupling rest on a further run, with no atom moved. All the others leave it out. In our tests on six compounds, our DFT code and VASP differed by 0.01 eV per atom on average in the coupling's effect on the formation energy.", "The hull is built from a list of measured and predicted phases of these elements, in the same method. Most of those were relaxed by a learned potential and then loosely by DFT, which in a few left the potential's cell as it was.", "In our tests the cohesive energies of 22 transition metals missed by 0.4 eV per atom on average, and a compound carries its elements' errors in proportion.", "The states at the Fermi level are averaged over about 0.1 eV.", "The formation energy is relative to double hcp La, fcc Pt and black P (measured enthalpies usually start from red P or else from white P, which lies higher)."], "values": {"formation_energy_eV_per_atom": -1.549, "energy_above_hull_meV_per_atom": 0, "cohesive_energy_eV_per_atom": 5.88, "band_gap_eV": 0.0, "states_at_fermi_level_per_eV_per_atom": 0.41, "unenhanced_sommerfeld_coefficient_mJ_per_K2_per_mol_of_atoms": 0.96, "density_g_per_cm3": 9.52, "volume_Å3_per_atom": 21.22, "magnetic_order": "none", "formation_energy_with_spin_orbit_eV_per_atom": -1.536, "band_gap_with_spin_orbit_eV": 0.0, "states_at_fermi_level_with_spin_orbit_per_eV_per_atom": 0.41, "dimensions_of_bonding": 3, "is_polar": true, "nearest_neighbours_Å": {"Pt–P": 2.4, "La–Pt": 3.18}, "neighbours": {"La": "6 Pt (2 at 3.18 and 4 at 3.21 Å) and 6 P (4 at 3.19 and 2 at 3.21 Å) [LaP₆ trigonal prism]", "Pt": "3 P (2 at 2.40 and 1 at 2.45 Å) and 6 La (2 at 3.18 and 4 at 3.21 Å) [PtP₃ trigonal plane]", "P": "3 Pt (2 at 2.40 and 1 at 2.45 Å) and 6 La (4 at 3.19 and 2 at 3.21 Å)"}, "lowest_mixture_of_other_formulas": [{"formula": "La3Pt4P2", "space_group": "C2/m", "share_of_atoms": 0.375, "formation_energy_eV_per_atom": -1.416, "structure_is_from": "Alexandria"}, {"formula": "La2Pt4P3", "space_group": "I-4m2", "share_of_atoms": 0.375, "formation_energy_eV_per_atom": -1.27, "structure_is_by_analogy": true}, {"formula": "LaP", "space_group": "Fm-3m", "share_of_atoms": 0.25, "formation_energy_eV_per_atom": -1.823, "structure_is_from": "the Materials Project"}], "energy_above_that_mixture_meV_per_atom": -86}, "structure": {"cell": {"a": 4.18, "c": 14.571}, "sites": [["La", "4a", 0, 0, 0], ["Pt", "4a", 0, 0, 0.4143], ["P", "4a", 0, 0, 0.5828]], "relaxed_in": "r²SCAN", "before_relaxation": {"source": "a calculated one from the Alexandria database", "space_group": "I4_1md", "cell": {"a": 4.182, "c": 14.634}, "sites": [["La", "4a", 0, 0, 0], ["Pt", "4a", 0, 0, 0.4149], ["P", "4a", 0, 0, 0.5827]]}}, "notes_on_the_results": {"notes": ["Through its 6 P, La shares faces with 2 La, edges with 6 La and 6 Pt, and corners with 12 La (La–P–La 135 to 136°) and 6 Pt. Through its 3 P, Pt shares edges with 6 La, and corners with 6 La and 6 Pt (Pt–P–Pt 120 to 121°).", "Another structure of this formula, one from the Materials Project in space group P6_3/mmc, lies 4 meV per atom below the crystal, which counts as a tie, and has nearly the same volume.", "No lower state came from starting with parallel spins."]}, "run_times": {"relaxation_and_ground_state": ["The learned potential PET-MAD, first guess at the structure, which DFT may not use (6 atoms): 11 s on 4 vCPUs (AMD EPYC).", "Our DFT code, r²SCAN single point, 5 runs (6 atoms): from 8 s (243 k-points, light settings) to 15 s (800 k-points) on 4 vCPUs, summing to 57 s.", "Our DFT code, r²SCAN relaxation (6 atoms, 400 k-points, 5 steps): 16 s on 4 vCPUs (AMD EPYC).", "Our DFT code, r²SCAN single point with band energies (6 atoms, 400 k-points, bands at 172 k-points): 23 s on 4 vCPUs (AMD EPYC).", "Our DFT code, r²SCAN single point with density of states (6 atoms, 147 k-points, 1,176-point k-mesh for the density of states): 13 s on 4 vCPUs (AMD EPYC).", "Our DFT code, r²SCAN+SOC single point with density of states (6 atoms, 147 k-points, 1,176-point k-mesh for the density of states): 15 s on 16 vCPUs (AMD EPYC).", "Together these used 12 vCPU-minutes."]}}